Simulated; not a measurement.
{"material": "amorphous SiO₂/largely crystalline HfO₂ with an oxide layer of 75% Li and 25% Pb", "family": "dipole layers between amorphous silica and largely crystalline hafnia", "design": {"dopant": "Li", "codopant": "Pb", "share": 25}, "added_cations_1e14_per_cm2": {"Li": 5.44, "Pb": 1.81}, "method": "Learned potentials made this structure. NEP89 quenched the two films, and PET-MAD relaxed them, and then, with every mass set to 25 u, melted the middle of the stack at 5000 K, held it at 3200 K for 4.5 ps, cooled it to 1400 K in 9 ps and then to 100 K, and relaxed it. r²SCAN at 500 eV (PAW, Γ point, dipole correction) then relaxed it for up to 12 steps, towards 0.12 eV/Å. Atoms tagged 0 stayed where the potentials put them, and those tagged 2 moved as one body. The undoped stacks' and crystalline oxides' values were calculated beforehand in the DFT code, with the same PAW files. A threshold shift is the vacuum step of a blank, which is the same stack with a layer of HfO₂, less this stack's.", "check_against_measurements": "This method missed its check: for six elements, differences between mean shifts were 0.32 V off, where 0.25 was allowed and predicting no change gives 0.44. That supports a large change's direction, and not its size. The other quantities are unchecked. No measured shift was compared for Li. No measured shift was compared for Pb.", "limits": "There is no silicon channel, gate metal or fixed charge, and the layer was put at the interface by hand. The potentials have no explicit long-range electrostatics. PET-MAD's energies favour large dipoles more than r²SCAN's do, so it probably exaggerates differences between layers. The slab's free faces can set its gap. The melt's height is fixed by an assumed volume for each oxide, which the added thickness mostly repeats.", "note": "This is one small glass. Its step scatters from glass to glass by 0.6 to 1.2 V, depending on the layer, so only the mean of many is a prediction. A state's shares are as the DFT code divides it among the atoms, and another division would give other shares.", "zero_of_the_shifts": "The blank only adds HfO₂ to HfO₂, which should shift nothing, yet its vacuum step lies 0.26 ± 0.05 V from that of the stack with no layer, for an unknown cause. So the zero of these shifts is unsure by about that much, and those from the blank were mostly more negative than the measured ones.", "threshold_shift_of_all_cells_V": {"mean": -0.996, "standard_error": 0.079, "cells": 126, "mean_from_the_stack_with_no_layer": -0.726}, "r2SCAN": {"vacuum_step_hafnia_less_silica_eV": 0.041, "slab_gap_eV": 3.588, "highest_filled_state_shares": {"O": 0.81, "Si": 0.03, "Hf": 0.01, "Li": 0.01, "Pb": 0.14}, "lowest_empty_state_shares": {"O": 0.59, "Si": 0.39, "Hf": 0.0, "Li": 0.01, "Pb": 0.01}, "threshold_shift_V": -1.006, "largest_force_left_eV_per_angstrom": 0.11, "dopants": {"Li": {"effective_coordination_number": 2.95, "oxygen_bond_angstrom": 1.933, "share_of_its_oxygens_on_Si": 0.59, "share_of_its_oxygens_on_Hf": 0.65}, "Pb": {"effective_coordination_number": 3.41, "oxygen_bond_angstrom": 2.381, "share_of_its_oxygens_on_Si": 0.67, "share_of_its_oxygens_on_Hf": 0.33}}, "Si_O_Si_bridges": 42, "oxygens_on_one_Si": 12, "O_O_bonds": 0}, "HSE06_on_that_structure": {"vacuum_step_hafnia_less_silica_eV": 0.002, "slab_gap_eV": 4.351}, "structure_from_the_learned_potentials": {"cell_angstrom": [10.5, 10.5, 28.0], "elements": "O Si Si Si O O O Si O O O O O O O Si O O Si Si O O Si O O Si O O Si O Si O Si O Si O O O Si O O O O O Si Si O O O Si O O O O Si O O Si O O O O O Si O Si O Si Si Si O O O O Hf O O O Hf Hf O Hf O Hf Hf O O Hf O O O O Hf O O O O Hf Hf O O O Hf O O Hf O O O O Hf O Hf Hf O O Hf Hf Hf O O O O O O O O O Hf O O Hf Hf Hf Hf O O O O Hf O O O O Li O Li Li Li O Li O O Pb Li Pb O", "tags": "0001010110010101001110110111000101111000000100001001010101111010110001011212121111122222121211121222222211212221121212112122121111212212112221111111111111111", "positions_angstrom": [[7.743, 0.365, 5.644], [9.655, 6.299, 8.263], [7.18, 1.645, 6.519], [6.903, 3.042, 11.796], [1.966, 5.513, 5.846], [2.963, 3.941, 9.842], [10.245, 7.582, 7.478], [2.715, 9.616, 10.308], [1.394, 10.319, 10.991], [6.762, 8.245, 5.45], [7.498, 1.3, 8.097], [9.729, 1.215, 10.978], [8.402, 5.485, 7.612], [3.684, 2.207, 11.931], [0.429, 5.288, 8.184], [9.391, 1.349, 12.614], [3.124, 0.401, 6.871], [3.268, 7.054, 7.608], [0.313, 6.622, 14.588], [2.652, 3.268, 11.277], [4.041, 6.295, 12.504], [9.973, 4.476, 5.893], [4.317, 7.203, 11.189], [3.034, 8.211, 11.02], [5.882, 6.712, 7.437], [2.876, 5.503, 13.394], [7.876, 1.952, 12.625], [7.124, 9.951, 10.204], [1.796, 0.036, 7.74], [5.55, 1.588, 6.32], [4.544, 6.226, 8.195], [9.746, 5.629, 13.849], [3.195, 3.532, 8.287], [9.207, 6.468, 9.79], [10.383, 2.235, 15.302], [10.219, 2.358, 13.616], [0.477, 3.672, 15.729], [1.057, 1.199, 8.635], [6.973, 10.341, 8.646], [4.412, 6.795, 5.31], [4.245, 4.676, 7.813], [9.366, 8.758, 5.458], [4.045, 2.17, 8.396], [5.631, 8.089, 11.357], [7.913, 9.271, 6.039], [8.308, 4.665, 6.215], [7.144, 5.593, 5.411], [2.264, 9.379, 8.786], [3.315, 4.739, 14.734], [2.872, 6.86, 6.031], [5.365, 10.351, 8.288], [4.624, 6.378, 9.807], [7.734, 9.245, 7.688], [3.898, 0.206, 10.37], [6.051, 6.814, 5.825], [1.279, 2.497, 10.949], [7.751, 3.126, 6.189], [6.529, 9.41, 11.649], [9.656, 10.437, 13.309], [5.992, 2.113, 10.735], [1.695, 6.596, 13.647], [1.903, 3.441, 7.275], [7.863, 4.119, 11.033], [0.908, 4.65, 6.752], [2.275, 4.426, 12.31], [4.798, 1.182, 11.327], [0.64, 10.018, 6.769], [0.274, 8.526, 6.278], [4.538, 0.976, 7.438], [0.7, 1.153, 10.29], [1.712, 7.989, 5.64], [5.526, 0.074, 12.282], [7.171, 7.764, 15.175], [2.202, 5.816, 20.868], [7.48, 0.553, 17.091], [10.175, 2.32, 20.662], [0.86, 7.458, 18.979], [2.203, 9.316, 20.871], [4.844, 2.227, 18.535], [4.762, 6.058, 18.625], [6.126, 9.366, 17.13], [9.854, 5.7, 18.503], [0.922, 6.365, 16.131], [3.669, 9.315, 22.269], [6.333, 0.572, 21.167], [7.448, 2.323, 20.869], [4.92, 5.821, 20.685], [6.333, 7.57, 21.167], [0.841, 9.219, 17.067], [4.964, 0.569, 22.642], [3.254, 5.854, 17.308], [7.779, 4.072, 22.686], [9.922, 9.374, 18.521], [5.682, 4.134, 18.925], [1.017, 4.545, 18.446], [7.446, 9.322, 20.872], [3.329, 9.273, 16.907], [3.668, 2.314, 22.269], [8.925, 2.32, 22.25], [10.218, 7.57, 22.616], [7.777, 0.573, 22.684], [10.174, 5.819, 20.662], [3.667, 5.815, 22.267], [4.92, 9.32, 20.686], [3.249, 2.793, 17.322], [2.115, 7.635, 17.438], [2.52, 7.564, 22.685], [8.775, 0.51, 18.594], [2.521, 4.065, 22.685], [4.964, 7.566, 22.642], [1.089, 0.565, 21.15], [6.05, 5.968, 17.102], [2.077, 4.302, 16.687], [1.088, 4.065, 21.147], [3.601, 0.601, 18.645], [2.52, 0.565, 22.69], [7.226, 4.292, 17.193], [8.925, 5.819, 22.249], [2.004, 0.386, 17.32], [6.338, 2.309, 17.151], [10.219, 4.067, 22.618], [8.838, 7.609, 18.737], [10.216, 0.57, 22.617], [4.964, 4.069, 22.643], [6.106, 7.609, 19.024], [4.921, 2.322, 20.686], [6.086, 0.581, 19.026], [8.695, 9.257, 16.714], [4.728, 9.398, 18.571], [3.563, 7.722, 18.92], [2.203, 2.314, 20.871], [7.422, 7.6, 17.246], [1.088, 7.566, 21.147], [8.924, 9.32, 22.25], [8.454, 9.234, 14.53], [7.447, 5.82, 20.87], [8.597, 5.888, 16.872], [7.015, 4.074, 15.251], [7.778, 7.57, 22.684], [6.333, 4.071, 21.168], [10.174, 9.32, 20.662], [8.644, 4.093, 18.67], [0.93, 0.412, 18.981], [8.952, 1.887, 16.011], [5.778, 9.311, 15.283], [10.241, 8.13, 14.44], [7.471, 2.207, 14.658], [5.103, 3.855, 14.488], [7.579, 5.47, 9.736], [7.153, 0.188, 15.068], [0.545, 9.235, 13.112], [1.056, 1.185, 15.757], [5.939, 3.714, 12.853], [7.331, 5.751, 13.832], [9.19, 2.298, 19.106], [10.005, 4.944, 11.524], [7.596, 8.947, 12.707]]}, "structure_after_r2SCAN": {"cell_angstrom": [10.5, 10.5, 28.0], "elements": "O Si Si Si O O O Si O O O O O O O Si O O Si Si O O Si O O Si O O Si O Si O Si O Si O O O Si O O O O O Si Si O O O Si O O O O Si O O Si O O O O O Si O Si O Si Si Si O O O O Hf O O O Hf Hf O Hf O Hf Hf O O Hf O O O O Hf O O O O Hf Hf O O O Hf O O Hf O O O O Hf O Hf Hf O O Hf Hf Hf O O O O O O O O O Hf O O Hf Hf Hf Hf O O O O Hf O O O O Li O Li Li Li O Li O O Pb Li Pb O", "tags": "0001010110010101001110110111000101111000000100001001010101111010110001011212121111122222121211121222222211212221121212112122121111212212112221111111111111111", "positions_angstrom": [[7.743, 0.365, 5.644], [9.655, 6.299, 8.263], [7.18, 1.645, 6.519], [6.799, 3.207, 11.563], [1.966, 5.513, 5.846], [2.962, 3.941, 9.834], [10.245, 7.582, 7.478], [2.667, 9.657, 10.312], [1.301, 10.317, 10.963], [6.762, 8.245, 5.45], [7.498, 1.3, 8.097], [9.669, 1.423, 10.766], [8.402, 5.485, 7.612], [3.695, 2.248, 11.983], [0.429, 5.288, 8.184], [9.336, 1.67, 12.389], [3.124, 0.401, 6.871], [3.268, 7.054, 7.608], [0.272, 6.927, 14.342], [2.67, 3.29, 11.287], [4.063, 6.374, 12.446], [9.973, 4.476, 5.893], [4.336, 7.287, 11.153], [3.035, 8.261, 11.005], [5.882, 6.712, 7.437], [2.849, 5.62, 13.273], [7.797, 2.153, 12.398], [7.15, 10.016, 10.177], [1.796, 0.036, 7.74], [5.55, 1.588, 6.32], [4.544, 6.226, 8.195], [9.643, 6.017, 13.584], [3.195, 3.532, 8.287], [9.197, 6.553, 9.759], [10.348, 2.742, 14.982], [10.111, 2.815, 13.291], [0.44, 4.193, 15.37], [1.057, 1.199, 8.635], [6.973, 10.341, 8.646], [4.412, 6.795, 5.31], [4.245, 4.676, 7.813], [9.366, 8.758, 5.458], [4.045, 2.17, 8.396], [5.646, 8.179, 11.351], [7.913, 9.271, 6.039], [8.308, 4.665, 6.215], [7.144, 5.593, 5.411], [2.264, 9.379, 8.786], [3.332, 4.922, 14.616], [2.872, 6.86, 6.031], [5.365, 10.351, 8.288], [4.653, 6.444, 9.789], [7.734, 9.245, 7.688], [3.824, 0.267, 10.387], [6.051, 6.814, 5.825], [1.34, 2.456, 10.979], [7.751, 3.126, 6.189], [6.559, 9.499, 11.601], [9.746, 10.826, 13.127], [5.902, 2.159, 10.592], [1.669, 6.711, 13.466], [1.903, 3.441, 7.275], [7.773, 4.229, 10.771], [0.908, 4.65, 6.752], [2.256, 4.498, 12.244], [4.774, 1.241, 11.304], [0.64, 10.018, 6.769], [0.274, 8.526, 6.278], [4.538, 0.976, 7.438], [0.682, 1.2, 10.255], [1.712, 7.989, 5.64], [5.542, 0.139, 12.244], [7.198, 8.159, 14.846], [2.244, 6.29, 20.431], [7.495, 1.01, 16.733], [10.217, 2.795, 20.224], [0.904, 7.938, 18.554], [2.245, 9.791, 20.434], [4.864, 2.653, 18.134], [4.763, 6.5, 18.203], [6.167, 9.814, 16.718], [9.9, 6.168, 18.07], [0.807, 6.755, 15.925], [3.71, 9.789, 21.831], [6.375, 1.046, 20.729], [7.49, 2.797, 20.432], [4.962, 6.295, 20.247], [6.375, 8.044, 20.729], [0.89, 9.704, 16.645], [5.005, 1.043, 22.204], [3.195, 6.25, 16.972], [7.821, 4.546, 22.248], [9.978, 9.831, 18.113], [5.702, 4.578, 18.482], [1.032, 4.899, 18.208], [7.487, 9.796, 20.434], [3.375, 9.75, 16.473], [3.71, 2.789, 21.831], [8.967, 2.794, 21.812], [10.26, 8.045, 22.178], [7.819, 1.047, 22.247], [10.216, 6.294, 20.224], [3.709, 6.289, 21.829], [4.962, 9.795, 20.248], [3.18, 3.105, 16.989], [2.143, 8.114, 17.022], [2.562, 8.039, 22.247], [8.817, 0.961, 18.198], [2.562, 4.54, 22.247], [5.006, 8.041, 22.204], [1.131, 1.04, 20.712], [6.04, 6.414, 16.686], [2.051, 4.651, 16.443], [1.13, 4.539, 20.709], [3.641, 1.021, 18.288], [2.562, 1.039, 22.252], [7.241, 4.735, 16.809], [8.967, 6.293, 21.811], [2.069, 0.884, 16.924], [6.3, 2.745, 16.685], [10.261, 4.541, 22.18], [8.878, 8.039, 18.364], [10.258, 1.044, 22.18], [5.006, 4.543, 22.205], [6.116, 8.06, 18.604], [4.963, 2.796, 20.248], [6.132, 1.048, 18.583], [8.739, 9.668, 16.383], [4.757, 9.844, 18.139], [3.591, 8.185, 18.471], [2.245, 2.788, 20.433], [7.429, 8.028, 16.911], [1.13, 8.04, 20.709], [8.966, 9.794, 21.812], [8.574, 9.598, 14.299], [7.489, 6.295, 20.432], [8.584, 6.341, 16.482], [7.048, 4.531, 14.866], [7.82, 8.044, 22.246], [6.375, 4.545, 20.73], [10.216, 9.794, 20.224], [8.684, 4.546, 18.242], [0.964, 0.896, 18.546], [8.93, 2.411, 15.713], [5.849, 9.779, 14.87], [10.344, 8.467, 14.117], [7.423, 2.646, 14.348], [5.165, 4.171, 14.263], [7.531, 5.642, 9.631], [7.263, 0.585, 14.705], [0.574, 9.602, 12.801], [1.038, 1.713, 15.403], [5.82, 3.891, 12.585], [7.287, 6.236, 13.49], [9.346, 2.769, 18.613], [9.955, 5.001, 11.472], [7.775, 9.101, 12.493]]}, "run_times": ["melt and quench of 2 cells with the learned potential PET-MAD, 64 runs (157 atoms): 3,296 to 5,521 s each on 4 vCPUs (AMD EPYC, Intel Xeon).", "r²SCAN relaxation, 126 runs (157 atoms): 100 to 691 s each on 16 vCPUs (AMD EPYC, Intel Xeon).", "HSE06 single point, 4 runs (157 atoms): 333 to 671 s each on 16 vCPUs (AMD EPYC, Intel Xeon)."]}